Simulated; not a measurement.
{"formula": "AgGaO2", "space_group": "Pna2_1", "property": "pair of antisites", "of": {"defect": "Ag and Ga on each other's sites", "charge": 0}, "method": {"name": "r²SCAN supercell, relaxed in a fixed cell", "program": "dft", "known_error": "It wasn't checked against measurement; in seven tests a larger cell changed it by up to 0.34 eV, and may change it by more where the two atoms aren't neighbours or leave their sites."}, "notes": ["Two nearby atoms of unlike elements, from among Ag and Ga, were exchanged in a supercell of 64 atoms that repeats every 10.6 Å, and all atoms were relaxed in the fixed cell.", "This functional tends to spread electrons that may really be localised, with a distortion and a deep level, and no starting structure was made to localise one.", "Only the neutral defect was calculated, though in a crystal with a gap a charged one may cost less.", "The remaining notes are on the crystal's structure and ground state.", "A real form can lie above another if it is made at high pressure or temperature. DFT can also misrank two forms, as r²SCAN puts rutile above anatase, and hcp Co above bcc.", "r²SCAN puts Cu's and Ag's filled d levels too high, so such a compound's gap is typically 0.8 to 1.5 eV too narrow, and can close."], "caution": "The crystal's structure or ground state is in some doubt; see the notes after the results.", "structure": {"cell": {"a": 5.531, "b": 7.161, "c": 5.504}, "sites": [["Ag", "4a", 0.0479, 0.1292, 0], ["Ga", "4a", 0.0624, 0.6243, 0.0035], ["O", "4a", 0.0395, 0.5814, 0.3327], ["O", "4a", 0.1173, 0.1669, 0.4267]], "relaxed_in": "r²SCAN", "starting_structure": "a measured one from the Crystallography Open Database"}, "values": {"energy_to_exchange_two_nearby_atoms_eV": 2.38}, "ground_state": {"method": "r²SCAN", "program": "dft", "energy_above_hull_meV_per_atom": 89, "magnetic_order": "none"}, "notes_on_the_results": {"notes": ["The cheapest pair is Ag–Ga (3.34 Å), whose exchange takes 2.38 eV.", "The mean distance to the atoms that were nearest to each site goes from 2.39 to 1.90 Å with Ga on Ag's site (4 O) and from 1.84 to 2.31 Å with Ag on Ga's site (4 O, which end at 2.07 to 2.78 Å). The distances that shorten by 0.4 Å or more, to under 3.6 Å, are 1 Ag–Ag from 3.48 to 2.74 Å, 1 Ga–O from 2.40 to 1.82 Å, 2 Ag–Ag from 3.33 to 2.87 Å, 2 Ga–O from 2.33 to 1.93 Å, 1 Ga–O from 2.48 to 1.93 Å, 1 Ag–O from 3.39 to 2.46 Å and 10 more, which may include new bonds. Besides, 1 Ag and 2 O move by 0.7 to 1.0 Å.", "The crystal's gap in r²SCAN is 0.72 eV, and the swap leaves 10.0 electrons in it, about 0.3 eV above the valence band, and 2.0 electrons in the conduction band or near it. Electrons or holes crowd the band of so small a cell, and an estimate of that, 0.37 eV, has been taken off the energy. Even so, the swap's energy can lie 0.5 eV from a lone one's.", "A learned potential (PET-OMat) gave DFT its first guesses. It also pushed the atoms around this pair to look for other minima, and the lowest that it reached in that way led DFT to the form that counts. Also relaxed: Ag–Ga (3.62 Å), 0.06 eV higher; Ag–Ga (3.38 Å), 0.07 eV higher; Ag–Ga (3.48 Å), 0.10 eV higher; Ag–Ga (3.31 Å) from its first guess, 0.12 eV higher; Ag–Ga (3.55 Å), 0.15 eV higher; Ag–Ga (3.24 Å), 0.18 eV higher; Ag–Ga (3.31 Å) from a pushed guess, 0.22 eV higher; Ag–Ga (3.51 Å), 0.26 eV higher; Ag–Ga (3.34 Å) from its first guess, 0.31 eV higher.", "The remaining notes are on the crystal's structure and ground state.", "The crystal lies 89 meV per atom above another structure of this formula, one from the Materials Project in space group P6_3/mmc."]}, "run_times": {"this_property": ["The learned potential PET-OMat, relaxations of a supercell with an antisite pair (64 atoms, 8 defect positions): 75 s on 16 vCPUs (Intel Xeon).", "r²SCAN relaxation in a fixed cell, 14 runs (64 atoms, 16 k-points): from 61 s (6 steps) to 2.7 min (10 steps) on 16 vCPUs (AMD EPYC), summing to 22 min.", "r²SCAN single point, 34 runs (64 atoms): from 53 s (16 k-points, spin-polarised) to 2.6 min (48 k-points) on 16 vCPUs (AMD EPYC), summing to 48 min.", "r²SCAN single point, 2 runs (16 atoms): 14 s (64 k-points) and 26 s (192 k-points) on 4 vCPUs (AMD EPYC).", "Together these used 19 vCPU-hours.", "Its runs, timed or not, include those on the perfect crystal."]}}